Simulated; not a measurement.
{"formula": "Ba2SeS", "space_group": "Pmmn", "property": "lattice thermal conductivity", "of": {"temperature_K": 600}, "method": {"name": "the phonons' Boltzmann equation with three-phonon, four-phonon and isotope scattering, and wave-like tunnelling between branches, on forces from r²SCAN+rVV10", "program": "The DFT code, phono3py 4.13 and FourPhonon 1.3, with our own scripts for the force constants", "known_error": "In our test of r²SCAN near 300 K on 7 crystals with such strongly damped phonons, it was typically a factor of 1.4 from the measured value, and mostly too low."}, "notes": ["Se and S are ordered here on sites with like surroundings, over which a real sample may mix them at random. The conductivity is the ordered model's. Scattering by disorder is left out, so the disordered alloy's may be several times lower, above all where it mixes unlike masses.", "The conductivity is a mean over directions, for the perfect lattice as it is at 0 K, whether or not that survives to this temperature.", "The force constants were fitted to the forces in 140 randomly displaced supercells, with Born charges found by perturbation theory with r²SCAN.", "The strongest bonds set the cubic forces' share, which says little of a loosely held atom.", "The carriers' medians are weighted by the heat that each mode carries, and that of the free path needn't be the product of the other two. These medians follow whichever modes still carry the heat, so more scattering can raise them.", "Branches are counted from the lowest at each wavevector.", "The phonons' mesh has 1,155 wavevectors, and a listed mode's share of the heat is that of all its equivalent wavevectors together. The modes nearest Γ also stand for the longer waves that the mesh misses, so their shares, and those of the lowest frequencies, depend on the mesh.", "Tunnelling between branches is in the conductivity, and is left out of the shares of the heat and of the medians.", "An element's sites are numbered in the order in which the structure lists them.", "Wavevectors q are in the reciprocal axes of the conventional cell.", "The remaining notes are on the crystal's structure and ground state.", "The gap in r²SCAN+rVV10 is typically 20 to 30% too narrow, by our tests."], "caution": "Some of these results are doubtful; see the notes after them.", "values": {"conductivity_W_per_m_K": 2.6, "conductivity_by_axis_W_per_m_K": {"a": 2.6, "b": 2.7, "c": 2.4}, "isotopically_pure_conductivity_W_per_m_K": 2.6, "conductivity_in_100_nm_grains_W_per_m_K": 1.8, "conductivity_by_axis_within_one_100_nm_grain_W_per_m_K": {"a": 1.8, "b": 1.9, "c": 1.7}, "frequency_below_which_heat_is_carried_in_100_nm_grains_cm-1": {"50%": 54, "90%": 96}, "percent_of_heat_by_the_lowest_three_branches_in_100_nm_grains": 60, "lattice_thermal_diffusivity_mm2_per_s": 2.1, "isochoric_heat_capacity_MJ_per_m3_K": 1.2, "heat_carriers": {"median_free_path_nm": 20, "median_speed_km_per_s": 1.9, "median_lifetime_ps": 9.2, "percent_of_heat_capacity_that_carries_half_the_heat": 2.0}, "frequency_below_which_heat_is_carried_cm-1": {"50%": 42, "90%": 87}, "percent_of_heat_by_frequency_cm-1": {"0 to 20": 21, "20 to 40": 26, "40 to 60": 24, "60 to 80": 16, "80 to 100": 7, "100 to 120": 3, "over 120": 2}, "percent_of_heat_by_branch": {"1": 37, "2": 18, "3": 15, "4": 6, "5": 4, "6": 3, "7 to 24": 16}, "modes_that_carry_the_most_heat": [{"branch": 1, "at": "q = (1/15, 1/11, 1/7)", "equivalent_wavevectors": 8, "frequency_cm-1": 16, "speed_km_per_s": 1.9, "lifetime_ps": 140, "percent_of_heat": 3.1}, {"branch": 1, "at": "q = (1/15, 0, 0)", "equivalent_wavevectors": 2, "frequency_cm-1": 9, "speed_km_per_s": 1.9, "lifetime_ps": 350, "percent_of_heat": 2.6}, {"branch": 2, "at": "q = (0, 1/11, 0)", "equivalent_wavevectors": 2, "frequency_cm-1": 9, "speed_km_per_s": 1.9, "lifetime_ps": 370, "percent_of_heat": 2.5}, {"branch": 2, "at": "q = (1/15, 0, 1/7)", "equivalent_wavevectors": 4, "frequency_cm-1": 13, "speed_km_per_s": 1.9, "lifetime_ps": 180, "percent_of_heat": 2.2}, {"branch": 1, "at": "q = (0, 1/11, 0)", "equivalent_wavevectors": 2, "frequency_cm-1": 9, "speed_km_per_s": 1.9, "lifetime_ps": 330, "percent_of_heat": 2.2}, {"branch": 1, "at": "q = (1/15, 0, 1/7)", "equivalent_wavevectors": 4, "frequency_cm-1": 13, "speed_km_per_s": 1.8, "lifetime_ps": 170, "percent_of_heat": 2.0}, {"branch": 1, "at": "q = (0, 0, 1/7)", "equivalent_wavevectors": 2, "frequency_cm-1": 10, "speed_km_per_s": 1.9, "lifetime_ps": 240, "percent_of_heat": 2.0}, {"branch": 3, "at": "q = (0, 1/11, 1/7)", "equivalent_wavevectors": 4, "frequency_cm-1": 26, "speed_km_per_s": 3.8, "lifetime_ps": 32, "percent_of_heat": 1.7}], "heat_capacity_weighted_anharmonic_linewidth_percent_of_frequency": 4.3, "that_linewidth_without_four_phonon_scattering_percent": 2.8, "cubic_forces_at_classical_thermal_displacements_percent_of_harmonic": 28, "four_phonon_percent_of_heat_carrying_phonons_scattering": 14, "tunnelling_percent_of_conductivity": 7}, "structure": {"origin_choice": 2, "cell": {"a": 4.592, "b": 6.507, "c": 9.196}, "sites": [["Ba", "2a", 0.25, 0.25, 0.1181], ["Ba", "2a", 0.25, 0.25, 0.632], ["Se", "2b", 0.25, 0.75, 0.6264], ["S", "2b", 0.25, 0.75, 0.1232]], "relaxed_in": "r²SCAN+rVV10", "starting_structure": "a calculated one from the Open Quantum Materials Database"}, "ground_state": {"method": "r²SCAN+rVV10", "program": "dft", "energy_above_hull_meV_per_atom": 5, "magnetic_order": "none"}, "notes_on_the_results": {"notes": ["The conductivity would be 19% higher without four-phonon scattering, and unchanged in the relaxation-time approximation.", "Our own correction for the longest sound waves, which phono3py's mesh samples poorly, gives 9% of the conductivity.", "The grains' walls are taken to scatter every phonon. The conductivity in grains includes 0.17 W/(m K) of tunnelling, which was calculated again with the walls' scattering added to the modes' widths. The values by axis within one grain include tunnelling.", "Tunnelling isn't calculated again for the mean values without four-phonon scattering and with one isotope of each element, but is held at 0.17 W/(m K).", "By the fitted force constants, the lowest optical mode at Γ is 57 cm⁻¹, moving the atoms mostly along a, with 71% of its kinetic energy on Ba (48% on Ba2 and 23% on Ba1) and 24% on Se; and the lowest mode of the waves that double the cell, at q = (0, 0, 1/2), is 33 cm⁻¹, moving the atoms mostly along b, with 66% of its kinetic energy on Ba (57% on Ba2) and 33% on Se. Under 40 cm⁻¹ the fit can be off by tens of cm⁻¹, and can hide a weak instability. A mode can be low because its atoms are heavy, so these shares needn't show which atom is held most loosely.", "At 600 K its phonons are strongly damped. Heat then also shifts their frequencies, which is left out, and can change the value by a third or more.", "A separate calculation of its harmonic spectrum, by frozen waves, found no imaginary mode at its own wavevectors."]}, "run_times": {"this_property": ["Drawing of randomly displaced supercells: 1 s on 4 vCPUs (AMD EPYC).", "r²SCAN+rVV10 single point, 114 runs: from 5 s (32 atoms, 2×2×2 k-mesh) to 29 s (40 atoms, 8 k-points) on 16 vCPUs, summing to 18 min.", "r²SCAN+rVV10 single point, 30 runs (24 atoms): from 11 s to 22 s (both of those: 2×2×2 k-mesh) on 4 vCPUs (AMD EPYC), summing to 8.3 min.", "r²SCAN DFPT permittivity and Born charges with their ground state (8 atoms, 48 k-points, further k-points of its own for the field's response): 20 s on 16 vCPUs (AMD EPYC).", "phono3py and FourPhonon, phonon Boltzmann transport with three-phonon scattering and randomly sampled four-phonon processes, after a fit of force constants to given forces (8 atoms, 1,155 three-phonon q-points): 3.1 min on 16 vCPUs (AMD EPYC).", "Together these used 6.4 vCPU-hours."]}}